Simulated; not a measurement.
{"formula": "Th3Ga2", "space_group": "P4/mbm", "property": "a calculation that gave no result", "of": {"calculation": "magnetocrystalline anisotropy", "settings": {"functional": "r2SCAN", "self-consistent": false}}, "method": {"name": "magnetocrystalline anisotropy, for the crystal as relaxed in r²SCAN", "program": "dft"}, "caution": "The crystal's structure or ground state is in some doubt; see the notes after the results.", "structure": {"cell": {"a": 7.97, "c": 4.284}, "sites": [["Th", "2a", 0, 0, 0], ["Th", "4h", 0.1773, 0.6773, 0.5], ["Ga", "4g", 0.3836, 0.8836, 0]], "relaxed_in": "r²SCAN", "starting_structure": "a measured one from the Crystallography Open Database"}, "ground_state": {"method": "r²SCAN", "program": "dft", "energy_above_hull_meV_per_atom": 29, "magnetic_order": "ferromagnetic", "kind_of_order_is_decided_in_this_method": false}, "notes_on_the_results": {"notes": ["The anisotropy is not settled, since the spins' response to spin–orbit coupling could not be solved.", "The remaining notes are on the crystal's structure and ground state.", "Learned potentials relaxed some other structures of this formula and put them higher, and DFT didn't calculate them, so one may still be lower.", "The magnetic order is undecided, since the lowest states are too close to rank with confidence. DFT often gives a metal weak moments that the real one lacks, so this one's may not be real."]}, "run_times": {"this_calculation": ["r²SCAN single point with force-theorem magnetic anisotropy, stopped by an error (10 atoms, 225 k-points, spin-polarised): 45 s on 16 vCPUs (AMD EPYC)."]}}